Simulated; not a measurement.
{"material": "amorphous SiO₂/largely crystalline HfO₂ with an oxide layer of 50% Ac and 50% Hg", "family": "dipole layers between amorphous silica and largely crystalline hafnia", "design": {"dopant": "Hg", "codopant": "Ac", "share": 50}, "added_cations_1e14_per_cm2": {"Ac": 3.63, "Hg": 3.63}, "method": "Learned potentials made this structure. NEP89 quenched the two films, and PET-MAD relaxed them, and then, with every mass set to 25 u, melted the middle of the stack at 5000 K, held it at 3200 K for 4.5 ps, cooled it to 1400 K in 9 ps and then to 100 K, and relaxed it. r²SCAN at 500 eV (PAW, Γ point, dipole correction) then relaxed it for up to 12 steps, towards 0.12 eV/Å. Atoms tagged 0 stayed where the potentials put them, and those tagged 2 moved as one body. The undoped stacks' and crystalline oxides' values were calculated beforehand in the DFT code, with the same PAW files. A threshold shift is the vacuum step of a blank, which is the same stack with a layer of HfO₂, less this stack's.", "check_against_measurements": "This method missed its check: for six elements, differences between mean shifts were 0.32 V off, where 0.25 was allowed and predicting no change gives 0.44. That supports a large change's direction, and not its size. The other quantities are unchecked. No measured shift was compared for Ac. No measured shift was compared for Hg.", "limits": "There is no silicon channel, gate metal or fixed charge, and the layer was put at the interface by hand. The potentials have no explicit long-range electrostatics. PET-MAD's energies favour large dipoles more than r²SCAN's do, so it probably exaggerates differences between layers. The slab's free faces can set its gap. The melt's height is fixed by an assumed volume for each oxide, which the added thickness mostly repeats.", "note": "This is one small glass. Its step scatters from glass to glass by 0.6 to 1.2 V, depending on the layer, so only the mean of many is a prediction. A state's shares are as the DFT code divides it among the atoms, and another division would give other shares.", "zero_of_the_shifts": "The blank only adds HfO₂ to HfO₂, which should shift nothing, yet its vacuum step lies 0.26 ± 0.05 V from that of the stack with no layer, for an unknown cause. So the zero of these shifts is unsure by about that much, and those from the blank were mostly more negative than the measured ones.", "r2SCAN": {"vacuum_step_hafnia_less_silica_eV": -0.593, "slab_gap_eV": 2.929, "highest_filled_state_shares": {"Si": 0.01, "O": 0.82, "Hf": 0.03, "Ac": 0.01, "Hg": 0.13}, "lowest_empty_state_shares": {"Si": 0.05, "O": 0.52, "Hf": 0.02, "Ac": 0.01, "Hg": 0.39}, "threshold_shift_V": -0.947, "largest_force_left_eV_per_angstrom": 0.194, "dopants": {"Ac": {"effective_coordination_number": 6.96, "oxygen_bond_angstrom": 2.608, "share_of_its_oxygens_on_Si": 0.55, "share_of_its_oxygens_on_Hf": 0.69}, "Hg": {"effective_coordination_number": 3.27, "oxygen_bond_angstrom": 2.161, "share_of_its_oxygens_on_Si": 0.43, "share_of_its_oxygens_on_Hf": 0.64}}, "Si_O_Si_bridges": 38, "oxygens_on_one_Si": 20, "O_O_bonds": 0}, "structure_from_the_learned_potentials": {"cell_angstrom": [10.5, 10.5, 30.0], "elements": "Si O Si O O O O Si Si Si O Si Si O O O O O Si O O O Si Si O O Si O O Si Si O Si O O O O O Si O O Si O O O O O Si Si O O O O Si Si O O O O O O Si Si O O O O Si O Si O O O Hf Hf O Hf Hf O Hf Hf O O O O O O O O O Hf Hf Hf O O O O O O O Hf Hf Hf Hf O O O O Hf O O O Hf O O Hf O O O O O Hf O O O O O Hf O O O O Hf O Hf Hf Hf Hf O O O O O Hf O O O Ac O O O Ac Hg Ac O Hg O Hg O Ac Hg O", "tags": "111110010000110110011101010101100001001110000101001011000001110010111011222111211211211111222111121211121212111112122212112122121112111112111221111111111111111111", "positions_angstrom": [[6.101, 6.502, 9.771], [2.56, 7.775, 18.932], [0.848, 5.611, 9.905], [4.551, 10.396, 11.333], [6.989, 0.621, 9.588], [4.228, 0.771, 6.195], [3.615, 0.023, 8.55], [0.406, 4.454, 12.578], [8.544, 1.323, 6.311], [1.654, 8.799, 6.815], [7.317, 7.693, 6.292], [6.32, 3.353, 6.347], [9.424, 8.543, 16.786], [7.153, 3.068, 10.399], [10.498, 6.438, 8.736], [9.392, 9.993, 17.562], [0.331, 2.87, 12.201], [3.289, 8.769, 6.646], [4.272, 9.977, 7.164], [6.733, 7.022, 11.172], [8.35, 7.956, 13.135], [3.235, 7.442, 15.724], [1.027, 1.058, 6.026], [6.316, 2.121, 9.369], [3.034, 5.487, 8.212], [4.765, 2.06, 9.937], [7.544, 6.204, 6.935], [7.769, 2.968, 14.342], [8.376, 9.32, 8.175], [10.325, 4.978, 15.392], [0.748, 2.018, 16.128], [3.107, 3.1, 7.321], [0.102, 6.146, 7.156], [7.594, 2.522, 5.762], [7.888, 10.376, 5.895], [7.549, 10.22, 14.72], [9.104, 5.886, 6.628], [1.35, 9.315, 8.357], [3.713, 1.207, 10.829], [9.672, 0.341, 10.174], [10.473, 5.331, 11.233], [2.081, 4.222, 7.856], [1.308, 1.248, 7.632], [0.946, 4.78, 6.849], [2.177, 1.953, 5.248], [3.448, 2.044, 12.189], [8.712, 1.345, 7.955], [7.012, 7.064, 12.853], [7.343, 9.203, 6.895], [6.665, 4.953, 6.354], [4.005, 10.23, 17.151], [1.139, 9.95, 5.768], [9.085, 5.266, 16.314], [3.677, 6.157, 9.508], [8.544, 0.18, 9.079], [5.803, 9.532, 7.287], [6.145, 2.661, 7.825], [0.892, 7.412, 6.507], [7.179, 6.339, 8.514], [2.1, 1.601, 15.336], [1.272, 4.112, 9.296], [8.764, 9.306, 13.971], [2.012, 0.276, 8.743], [4.918, 3.121, 5.51], [2.277, 6.372, 10.351], [10.025, 1.533, 5.666], [2.16, 0.851, 10.277], [6.739, 4.303, 14.291], [4.972, 5.247, 10.094], [3.613, 2.255, 6.021], [4.737, 7.422, 9.311], [5.916, 7.858, 13.724], [2.043, 9.639, 22.903], [9.049, 7.968, 24.033], [0.31, 5.531, 22.425], [7.154, 6.189, 20.566], [9.092, 2.578, 21.81], [7.312, 5.74, 17.407], [9.059, 4.542, 22.93], [2.285, 6.963, 13.967], [5.528, 7.343, 20.004], [7.3, 6.723, 24.161], [0.56, 3.646, 16.086], [7.298, 0.94, 21.572], [5.548, 1.576, 23.608], [4.059, 5.93, 20.339], [0.678, 1.613, 17.691], [4.528, 0.168, 14.443], [9.924, 4.762, 13.833], [6.03, 1.758, 16.006], [3.79, 0.24, 23.44], [7.292, 0.24, 23.452], [5.547, 7.976, 24.027], [5.528, 1.933, 19.886], [1.651, 10.191, 19.75], [1.717, 8.671, 13.303], [3.883, 3.69, 21.31], [3.802, 9.162, 24.743], [5.952, 4.411, 18.511], [9.05, 1.572, 23.623], [10.328, 0.321, 19.162], [4.004, 1.265, 16.027], [1.997, 6.93, 17.242], [3.81, 5.534, 22.423], [2.352, 5.133, 18.046], [2.049, 1.576, 23.605], [2.193, 2.945, 19.691], [2.038, 7.069, 22.226], [6.233, 2.466, 18.006], [3.713, 1.2, 21.664], [5.776, 7.044, 18.017], [9.74, 8.829, 15.197], [2.048, 2.621, 21.793], [5.56, 4.548, 22.92], [6.792, 0.437, 18.164], [0.289, 0.238, 23.45], [5.54, 7.068, 22.221], [3.8, 6.721, 24.164], [8.153, 2.789, 17.316], [0.295, 9.158, 24.752], [9.287, 1.922, 19.797], [6.46, 10.4, 19.986], [7.289, 9.161, 24.752], [0.353, 6.404, 20.478], [2.059, 4.546, 22.922], [0.3, 6.717, 24.17], [7.338, 3.538, 21.431], [7.315, 5.532, 22.423], [0.243, 3.731, 21.293], [7.398, 8.639, 19.991], [3.797, 6.617, 12.701], [5.549, 9.641, 22.891], [8.113, 1.593, 15.759], [10.115, 8.929, 20.122], [3.743, 4.157, 19.135], [8.902, 7.248, 20.148], [5.567, 2.652, 21.872], [2.046, 7.971, 24.032], [0.164, 7.715, 17.445], [7.181, 5.486, 13.244], [0.382, 1.187, 21.654], [9.053, 7.065, 22.225], [9.043, 9.635, 22.906], [1.516, 8.24, 20.466], [9.436, 10.345, 12.969], [4.848, 9.244, 20.039], [5.45, 3.502, 13.654], [1.117, 0.511, 13.036], [7.984, 7.764, 16.868], [1.016, 6.104, 15.45], [6.453, 4.988, 15.722], [5.991, 1.202, 13.028], [3.463, 0.679, 19.223], [5.579, 8.659, 16.041], [4.146, 2.672, 17.624], [9.113, 2.483, 10.95], [8.814, 5.76, 18.798], [3.924, 4.359, 12.312], [1.839, 5.013, 13.069], [10.471, 3.963, 18.74], [4.179, 8.492, 11.982], [10.069, 1.372, 15.234]]}, "structure_after_r2SCAN": {"cell_angstrom": [10.5, 10.5, 30.0], "elements": "Si O Si O O O O Si Si Si O Si Si O O O O O Si O O O Si Si O O Si O O Si Si O Si O O O O O Si O O Si O O O O O Si Si O O O O Si Si O O O O O O Si Si O O O O Si O Si O O O Hf Hf O Hf Hf O Hf Hf O O O O O O O O O Hf Hf Hf O O O O O O O Hf Hf Hf Hf O O O O Hf O O O Hf O O Hf O O O O O Hf O O O O O Hf O O O O Hf O Hf Hf Hf Hf O O O O O Hf O O O Ac O O O Ac Hg Ac O Hg O Hg O Ac Hg O", "tags": "111110010000110110011101010101100001001110000101001011000001110010111011222111211211211111222111121211121212111112122212112122121112111112111221111111111111111111", "positions_angstrom": [[6.085, 6.426, 9.761], [2.49, 7.796, 18.562], [0.873, 5.638, 9.865], [4.539, 10.376, 11.255], [6.988, 0.663, 9.606], [4.228, 0.771, 6.195], [3.615, 0.023, 8.55], [0.354, 4.425, 12.387], [8.544, 1.323, 6.311], [1.654, 8.799, 6.815], [7.317, 7.693, 6.292], [6.32, 3.353, 6.347], [9.283, 8.532, 16.558], [7.043, 3.165, 10.314], [10.498, 6.438, 8.736], [9.203, 10.047, 17.235], [0.223, 2.885, 11.868], [3.289, 8.769, 6.646], [4.272, 9.977, 7.164], [6.769, 6.839, 11.152], [8.325, 7.597, 13.173], [2.966, 7.534, 15.447], [1.027, 1.058, 6.026], [6.227, 2.121, 9.368], [3.034, 5.487, 8.212], [4.709, 2.057, 9.982], [7.544, 6.204, 6.935], [7.756, 2.648, 14.164], [8.376, 9.32, 8.175], [10.152, 4.904, 15.111], [0.572, 1.898, 15.754], [3.107, 3.1, 7.321], [0.102, 6.146, 7.156], [7.594, 2.522, 5.762], [7.888, 10.376, 5.895], [7.394, 9.885, 14.734], [9.104, 5.886, 6.628], [1.35, 9.315, 8.357], [3.652, 1.208, 10.916], [9.655, 0.332, 10.19], [10.428, 5.409, 11.14], [2.081, 4.222, 7.856], [1.308, 1.248, 7.632], [0.946, 4.78, 6.849], [2.177, 1.953, 5.248], [3.202, 1.997, 12.213], [8.712, 1.345, 7.955], [6.952, 6.783, 12.826], [7.343, 9.203, 6.895], [6.665, 4.953, 6.354], [3.795, 10.427, 16.741], [1.139, 9.95, 5.768], [8.896, 5.238, 15.982], [3.686, 6.146, 9.513], [8.544, 0.18, 9.079], [5.803, 9.532, 7.287], [6.145, 2.661, 7.825], [0.892, 7.412, 6.507], [7.179, 6.339, 8.514], [1.912, 1.551, 14.933], [1.281, 4.121, 9.292], [8.564, 9.052, 13.868], [2.012, 0.276, 8.743], [4.918, 3.121, 5.51], [2.271, 6.405, 10.31], [10.025, 1.533, 5.666], [2.12, 0.821, 10.26], [6.716, 3.923, 14.194], [4.955, 5.192, 10.037], [3.613, 2.255, 6.021], [4.756, 7.401, 9.321], [5.854, 7.622, 13.631], [1.9, 9.621, 22.482], [8.906, 7.95, 23.613], [0.167, 5.513, 22.004], [7.019, 6.229, 20.169], [8.932, 2.57, 21.413], [7.181, 5.708, 17.112], [8.916, 4.524, 22.51], [2.047, 7.001, 13.714], [5.379, 7.369, 19.629], [7.157, 6.705, 23.74], [0.365, 3.547, 15.747], [7.125, 0.926, 21.153], [5.404, 1.558, 23.187], [3.888, 5.959, 19.96], [0.529, 1.532, 17.346], [4.548, 0.003, 14.134], [9.79, 4.683, 13.555], [5.958, 1.654, 15.66], [3.647, 0.222, 23.02], [7.148, 0.222, 23.031], [5.404, 7.958, 23.606], [5.417, 1.91, 19.399], [1.589, 10.159, 19.44], [1.432, 8.627, 12.928], [3.736, 3.679, 20.891], [3.659, 9.144, 24.323], [5.714, 4.443, 18.287], [8.907, 1.554, 23.203], [10.282, 0.329, 18.923], [3.895, 1.329, 15.449], [1.792, 6.931, 16.944], [3.667, 5.517, 22.003], [2.162, 5.139, 17.698], [1.906, 1.558, 23.185], [2.072, 2.86, 19.286], [1.895, 7.051, 21.806], [6.016, 2.615, 17.532], [3.602, 1.196, 21.249], [5.625, 6.997, 17.676], [9.718, 8.761, 14.989], [1.92, 2.61, 21.374], [5.417, 4.53, 22.5], [6.789, 0.461, 17.63], [0.146, 0.22, 23.03], [5.397, 7.05, 21.8], [3.656, 6.703, 23.743], [8.028, 2.773, 17.091], [0.152, 9.14, 24.331], [9.128, 1.883, 19.448], [6.413, 10.441, 19.477], [7.146, 9.143, 24.331], [0.214, 6.388, 20.076], [1.916, 4.528, 22.501], [0.157, 6.699, 23.749], [7.188, 3.527, 21.025], [7.172, 5.514, 22.002], [0.111, 3.683, 20.91], [7.312, 8.672, 19.573], [3.626, 6.649, 12.598], [5.406, 9.623, 22.471], [8.012, 1.152, 15.952], [10.001, 8.941, 19.788], [3.58, 4.171, 18.722], [8.784, 7.25, 19.727], [5.417, 2.62, 21.434], [1.903, 7.953, 23.611], [-0.026, 7.727, 17.317], [7.071, 5.209, 13.214], [0.237, 1.108, 21.202], [8.91, 7.047, 21.805], [8.9, 9.617, 22.485], [1.398, 8.221, 20.083], [8.842, 10.143, 12.728], [4.795, 9.307, 19.548], [5.416, 3.202, 13.457], [0.621, 0.383, 12.548], [7.874, 7.718, 16.645], [0.802, 6.071, 15.194], [6.322, 4.517, 15.655], [6.359, 0.918, 12.85], [3.323, 0.709, 18.75], [5.335, 8.697, 15.819], [3.982, 2.81, 17.099], [8.92, 2.867, 10.897], [8.642, 5.66, 18.477], [3.856, 4.267, 12.568], [1.776, 4.94, 12.92], [10.309, 3.891, 18.327], [4.112, 8.55, 12.027], [9.852, 1.19, 14.98]]}, "run_times": ["melt and quench of 2 cells with the learned potential PET-MAD, 64 runs (162 atoms): 2,187 to 12,971 s each on 4 vCPUs (AMD EPYC, Intel Xeon).", "r²SCAN relaxation, 117 runs (162 atoms): 395 to 4,771 s each on 16 vCPUs (AMD EPYC, Intel Xeon).", "HSE06 single point (162 atoms): 1,364 s on 16 vCPUs (AMD EPYC)."]}